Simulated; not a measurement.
{"formula": "Cs2Sm2ZrS6", "space_group": "C2/m", "property": "band gap", "method": {"name": "HSE06, without phonons or spin–orbit coupling", "program": "our DFT code", "known_error": "In our tests on six semiconductors with 4f electrons in the core, HSE06's gap was narrower than the measured one, mostly an edge of absorption, by 0.35 eV on average and by up to 0.6."}, "notes": ["Real 4f levels can lie within the gap, and absorb light below it.", "Coordinates of k are in the reciprocal axes of the conventional cell.", "The remaining notes are on the crystal's structure and ground state.", "Sm is calculated as trivalent, with its 4f electrons held in the core, so their moment and levels are left out. Its PAW file is pslibrary's, regenerated with an added f projector that was set by agreement with VASP.", "Sm's empty 4f level may really lie below the conduction band, and narrow the gap."], "structure": {"cell": {"a": 6.923, "b": 11.907, "c": 8.498, "beta": 106.3}, "sites": [["Cs", "4g", 0, 0.1705, 0], ["Sm", "4h", 0, 0.3335, 0.5], ["Zr", "2c", 0, 0, 0.5], ["S", "4i", 0.2484, 0, 0.3211], ["S", "8j", 0.2184, 0.1557, 0.6801]], "relaxed_in": "r²SCAN+rVV10", "starting_structure": "a calculated one from the Alexandria database"}, "values": {"band_gap_eV": 2.81, "gap_type": "indirect", "valence_top_at": "Γ", "conduction_bottom_at": "zone-boundary point k = (0, 1, 0)", "least_direct_gap_eV": 3.03, "least_direct_gap_at": "zone-boundary point k = (0, 1, 0)"}, "ground_state": {"method": "r²SCAN+rVV10", "program": "our DFT code", "energy_above_hull_meV_per_atom": 17, "band_gap_eV": 2.22, "magnetic_order_without_4f_moments": "none"}, "run_times": {"this_property": ["Our DFT code, HSE06 single point with band energies (11 atoms, 30 k-points, bands at 5 k-points): 3.8 min on 16 vCPUs (Intel Xeon)."]}}